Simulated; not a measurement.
{"formula": "Ti6In2N", "space_group": "I4/mmm", "property": "plasma frequency and Fermi velocity", "method": {"name": "r²SCAN", "program": "The DFT code and BoltzTraP2 26.3.1", "known_error": "In our tests on 28 metals, its plasma frequencies missed the measured ones by 13% in the median and were mostly too high, most of all in the magnets Fe and FeSn, at 1.7 and 2.6 times the measured."}, "notes": ["BoltzTraP2 interpolated the bands from 349 irreducible k-points. The sums over the Fermi surface are at 300 K, without spin–orbit coupling. The plasma frequency is Drude's, unscreened. All electrons are taken to have one mean free path λ, which isn't calculated. Correlations that make electrons heavier are left out.", "These are the figures of the magnetic order that is given, and can change much with that order.", "The remaining notes are on the crystal's structure and ground state.", "r²SCAN can give a metal moments that are too large, or that the real one lacks, and can choose the wrong order."], "values": {"plasma_frequency_eV": 2.14, "rms_fermi_velocity_1e5_m_per_s": 2.31, "resistivity_times_mean_free_path_1e-16_ohm_m2": 27.1, "lowest_plasma_frequency_eV": 2.11, "highest_plasma_frequency_eV": 2.15, "resistivity_times_mean_free_path_along_best_axis_1e-16_ohm_m2": 25.9, "resistivity_times_mean_free_path_along_worst_axis_1e-16_ohm_m2": 29.7, "spin_polarisation_of_current_percent": -21}, "structure": {"cell": {"a": 6.122, "c": 7.752}, "sites": [["Ti", "4e", 0, 0, 0.2731], ["Ti", "8h", 0.2452, 0.2452, 0], ["In", "4d", 0, 0.5, 0.25], ["N", "2a", 0, 0, 0]], "relaxed_in": "r²SCAN", "starting_structure": "a calculated one from the Alexandria database"}, "ground_state": {"method": "r²SCAN", "program": "dft", "energy_above_hull_meV_per_atom": 38, "magnetic_order": "ferromagnetic"}, "notes_on_the_results": {"notes": ["The plasma frequency is 2.15 eV in the ab plane and 2.11 along c, with a root mean square of 2.14.", "The resistivity times λ is 25.9 × 10⁻¹⁶ Ω m² in the ab plane and 29.7 along c, with a harmonic mean of 27.1.", "The mean plasma frequency is 1.34 eV for the majority spin and 1.66 eV for the minority spin, which add in squares. In these sums the two spins have 0.12 and 0.41 states per eV and atom, with root-mean-square velocities of 3.09 and 2.03 × 10⁵ m/s. With one relaxation time, the current's spin polarisation is 21%, in favour of the minority spin.", "The remaining notes are on the crystal's structure and ground state.", "The crystal's relaxation began in space group Fm-3m with 9 atoms in the primitive cell, and didn't keep that symmetry.", "The crystal lies 38 meV per atom above another structure of this formula, one built by analogy with a form of Ti₆In₂O, in space group P-3m1."]}, "run_times": {"this_property": ["r²SCAN single point with band energies, 5 runs (9 atoms, 576 k-points, spin-polarised): from 12 s (bands at 59 k-points) to 30 s (bands at 320 k-points) on 16 vCPUs (AMD EPYC), summing to 1.7 min.", "BoltzTraP2, band interpolation and Boltzmann transport, 3 runs (9 atoms, 13 bands): from 8 s (59 irreducible k-points) to 12 s (349 irreducible k-points) on 4 vCPUs (AMD EPYC), summing to 28 s.", "Together these used 29 vCPU-minutes."]}}